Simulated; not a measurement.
{"series": "Capture at the (0/-1) level of Ga_Hf in Hf₀.₅Zr₀.₅O₂ in hafnia's polar orthorhombic form, with Hf and Zr in alternate (001) planes, alone and with a neighbouring defect", "what_changes": "the neighbour", "about": "These values are gathered from the members' own records, and the series may have further members that aren't given here. A pair of members is compared in the methods that have both. The methods disagree on it if two put it in opposite orders, each by more than any stated margin, and it's otherwise too close to tell if one is within that margin. Signs are counted likewise. A percentage is null where the mean size is within the margin. Agreement between methods doesn't show that they're right.", "quantities": [{"quantity": "the level above the valence band, in eV", "methods_and_checks": ["DFT, in supercells of 120 to 224 sites, with the screened hybrid HSE06, r²SCAN with 1/ε∞ of exact exchange (DD-r²SCAN), the middle-range hybrid HISS and plain r²SCAN. Each has its own band edges and its own curves, along the line between the two charges' minima. A small v is a vacancy. HSE06's levels passed their lab check, missing 55 measured ones, mostly in Si, Ge and GaN, by 0.13 eV on average (10% of the gap), while HISS's and r²SCAN's failed it. HSE06's differences within a host missed by 0.14 eV, nearly their own mean size, its only three in oxides were about 0.4 eV too shallow, and no gate oxide or silicon nitride was checked."], "members": [{"member": "Ga_Hf", "note": "Its own record has further notes. The search for starts, in HSE06 or r²SCAN, met a state well under its own lowest Ga_Hf(0), at this charge or another, in which the host had rearranged further or another defect had formed. That state wasn't taken as a start.", "HSE06": 0.87, "DD-r²SCAN": 1.31, "HISS": 1.43, "r²SCAN": 0.23}, {"member": "Ga_Hf–v_O", "note": "Its own record has further notes.", "HSE06": 3.34, "DD-r²SCAN": 3.79, "HISS": 4.0, "r²SCAN": 2.56}, {"member": "Ga_Hf–N_O", "note": "Its own record has further notes.", "HSE06": 2.16, "DD-r²SCAN": 2.27, "r²SCAN": 1.18}, {"member": "F_O–Ga_Hf", "HSE06": 5.21, "DD-r²SCAN": 5.64, "HISS": 5.94, "r²SCAN": 4.39}, {"member": "Ga_Hf–Mg_Hf", "note": "0 is never the stable charge.", "HSE06": 0.86, "DD-r²SCAN": 1.22, "HISS": 1.33, "r²SCAN": 0.19}, {"member": "Al_Hf–Ga_Hf", "note": "-1 is never the stable charge. Its own record has further notes.", "HSE06": 2.04, "DD-r²SCAN": 2.18, "r²SCAN": 1.01}, {"member": "Al_Zr–Ga_Hf", "note": "-1 is never the stable charge. Its own record has further notes.", "HSE06": 1.64, "DD-r²SCAN": 1.72, "HISS": 2.12, "r²SCAN": 0.59}, {"member": "Ga_Hf–Sc_Hf", "note": "-1 is never the stable charge. Its own record has further notes. Its 0 is a form that was reached from a neighbouring charge, 0.39 eV (7% of the gap) under the search's, and other members may have such a form uncounted.", "DD-r²SCAN": 1.93, "HISS": 2.36, "r²SCAN": 0.75}, {"member": "Ga_Hf–Ti_Hf", "note": "Its own record has further notes. The search for starts, in HSE06 or r²SCAN, met a state well under its own lowest Ga_Hf–Ti_Hf(0), at this charge or another, in which the host had rearranged further or another defect had formed. That state wasn't taken as a start.", "HSE06": 0.97, "DD-r²SCAN": 1.32, "HISS": 1.4, "r²SCAN": 0.32}, {"member": "Ga_Hf–Ga_Hf", "note": "-1 is never the stable charge. Its own record has further notes.", "HSE06": 2.05, "DD-r²SCAN": 2.19, "r²SCAN": 1.01}, {"member": "Ga_Hf–Sr_Hf", "note": "Its own record has further notes. The search for starts, in HSE06 or r²SCAN, met a state well under its own lowest Ga_Hf–Sr_Hf(0), at this charge or another, in which the host had rearranged further or another defect had formed. That state wasn't taken as a start.", "HSE06": 0.75, "DD-r²SCAN": 1.11, "HISS": 1.24, "r²SCAN": 0.08}, {"member": "Ga_Hf–Y_Hf", "note": "-1 is never the stable charge. Its own record has further notes. Its 0 is a form that was reached from a neighbouring charge, 0.64 eV (11% of the gap) under the search's, and other members may have such a form uncounted. The search for starts, in HSE06 or r²SCAN, met a state well under its own lowest Ga_Hf–Y_Hf(0), at this charge or another, in which the host had rearranged further or another defect had formed. That state wasn't taken as a start.", "HSE06": 1.68, "DD-r²SCAN": 1.79, "HISS": 2.21, "r²SCAN": 0.58}, {"member": "Ga_Hf–La_Hf", "note": "-1 is never the stable charge. Its own record has further notes.", "HSE06": 1.9, "HISS": 2.54, "r²SCAN": 0.88}, {"member": "Ga_Hf–La_Zr", "note": "-1 is never the stable charge. Its own record has further notes.", "HSE06": 1.77, "DD-r²SCAN": 1.98, "r²SCAN": 0.74}, {"member": "Ga_Hf–Ta_Hf", "HSE06": 4.94, "DD-r²SCAN": 5.27, "HISS": 5.47, "r²SCAN": 4.2}, {"member": "Ga_Hf–W_Hf", "HSE06": 3.82, "DD-r²SCAN": 4.08, "HISS": 4.28, "r²SCAN": 3.12}]}, {"quantity": "the mean of the two charges' relaxation energies, in eV", "methods_and_checks": ["DFT, in supercells of 120 to 224 sites, with the screened hybrid HSE06, r²SCAN with 1/ε∞ of exact exchange (DD-r²SCAN), the middle-range hybrid HISS and plain r²SCAN. Each has its own band edges and its own curves, along the line between the two charges' minima. A small v is a vacancy. These missed their lab check: 20 in HSE06, mostly in GaN, were too large by 0.17 eV on average (53% of their mean), as an offset and not a factor, though changes within a host were good to 28%."], "members": [{"member": "Ga_Hf", "note": "Its own record has further notes. HSE06's, DD-r²SCAN's and r²SCAN's rest on an extended curve.", "HSE06": 1.28, "DD-r²SCAN": 1.39, "HISS": 1.52, "r²SCAN": 0.95}, {"member": "Ga_Hf–v_O", "note": "Its own record has further notes.", "HSE06": 1.66, "DD-r²SCAN": 1.7, "HISS": 1.78, "r²SCAN": 1.54}, {"member": "Ga_Hf–N_O", "note": "Its own record has further notes. HSE06's, DD-r²SCAN's, HISS's and r²SCAN's rest on an extended curve.", "HSE06": 3.3, "DD-r²SCAN": 3.46, "HISS": 3.72, "r²SCAN": 2.89}, {"member": "F_O–Ga_Hf", "note": "HSE06's, DD-r²SCAN's, HISS's and r²SCAN's rest on an extended curve.", "HSE06": 1.36}, {"member": "Ga_Hf–Mg_Hf", "note": "0 is never the stable charge. HSE06's, DD-r²SCAN's and r²SCAN's rest on an extended curve.", "HSE06": 1.5, "DD-r²SCAN": 1.57, "HISS": 1.65}, {"member": "Al_Hf–Ga_Hf", "note": "-1 is never the stable charge. Its own record has further notes. HSE06's, DD-r²SCAN's, HISS's and r²SCAN's rest on an extended curve.", "HSE06": 3.45, "DD-r²SCAN": 3.58, "HISS": 4.11, "r²SCAN": 2.79}, {"member": "Al_Zr–Ga_Hf", "note": "-1 is never the stable charge. Its own record has further notes. HSE06's, DD-r²SCAN's, HISS's and r²SCAN's rest on an extended curve. In r²SCAN the relaxation energy of Al_Zr–Ga_Hf(0) is from a calculated point that the curves leave out, where the carrier has partly spread.", "HSE06": 3.62, "DD-r²SCAN": 3.66, "HISS": 4.32}, {"member": "Ga_Hf–Sc_Hf", "note": "-1 is never the stable charge. Its own record has further notes. Its 0 is a form that was reached from a neighbouring charge, 0.39 eV (7% of the gap) under the search's, and other members may have such a form uncounted. HSE06's, DD-r²SCAN's and HISS's rest on an extended curve. In r²SCAN the relaxation energy of Ga_Hf–Sc_Hf(0) is from a calculated point that the curves leave out, where the carrier has partly spread.", "HSE06": 3.56, "DD-r²SCAN": 3.61, "HISS": 4.28}, {"member": "Ga_Hf–Ti_Hf", "note": "Its own record has further notes. HSE06's, DD-r²SCAN's and r²SCAN's rest on an extended curve.", "HSE06": 1.5, "DD-r²SCAN": 1.55, "HISS": 1.65, "r²SCAN": 1.23}, {"member": "Ga_Hf–Ga_Hf", "note": "-1 is never the stable charge. Its own record has further notes. HSE06's, DD-r²SCAN's, HISS's and r²SCAN's rest on an extended curve. In r²SCAN the relaxation energy of Ga_Hf–Ga_Hf(0) is from a calculated point that the curves leave out, where the carrier has partly spread.", "HSE06": 3.47, "DD-r²SCAN": 3.61, "HISS": 4.15}, {"member": "Ga_Hf–Sr_Hf", "note": "Its own record has further notes. HSE06's, DD-r²SCAN's and r²SCAN's rest on an extended curve.", "DD-r²SCAN": 1.33, "HISS": 1.43}, {"member": "Ga_Hf–Y_Hf", "note": "-1 is never the stable charge. Its own record has further notes. Its 0 is a form that was reached from a neighbouring charge, 0.64 eV (11% of the gap) under the search's, and other members may have such a form uncounted. HSE06's and DD-r²SCAN's rest on an extended curve. In r²SCAN the relaxation energy of Ga_Hf–Y_Hf(0) is from a calculated point that the curves leave out, where the carrier has partly spread.", "HSE06": 3.38, "DD-r²SCAN": 3.59, "HISS": 4.09}, {"member": "Ga_Hf–La_Hf", "note": "-1 is never the stable charge. Its own record has further notes. HSE06's, HISS's and r²SCAN's rest on an extended curve. In r²SCAN the relaxation energy of Ga_Hf–La_Hf(0) is from a calculated point that the curves leave out, where the carrier has partly spread.", "HSE06": 3.33, "DD-r²SCAN": 3.31, "HISS": 3.85}, {"member": "Ga_Hf–La_Zr", "note": "-1 is never the stable charge. Its own record has further notes. HSE06's, DD-r²SCAN's, HISS's and r²SCAN's rest on an extended curve.", "HSE06": 3.35, "DD-r²SCAN": 3.41, "HISS": 3.89, "r²SCAN": 2.69}, {"member": "Ga_Hf–Ta_Hf", "note": "r²SCAN's rests on an extended curve.", "HSE06": 0.88, "DD-r²SCAN": 0.94, "HISS": 1.01, "r²SCAN": 0.74}, {"member": "Ga_Hf–W_Hf", "HSE06": 0.94, "DD-r²SCAN": 0.98, "HISS": 1.03, "r²SCAN": 0.85}]}, {"quantity": "the classical barrier to capturing an electron, in eV, where the level is in the gap and the curves give one under 2.5", "methods_and_checks": ["DFT, in supercells of 120 to 224 sites, with the screened hybrid HSE06, r²SCAN with 1/ε∞ of exact exchange (DD-r²SCAN), the middle-range hybrid HISS and plain r²SCAN. Each has its own band edges and its own curves, along the line between the two charges' minima. A small v is a vacancy. These missed their lab check: half of 16 in HSE06 were 0.12 to 2.3 eV where the measured activation energy is under 0.09, so a high one doesn't show that the real capture is slow."], "members": [{"member": "Ga_Hf", "note": "Its own record has further notes."}, {"member": "Ga_Hf–v_O", "note": "Its own record has further notes.", "r²SCAN": 0.07}, {"member": "Ga_Hf–N_O", "note": "Its own record has further notes. HSE06's, DD-r²SCAN's, HISS's and r²SCAN's rest on an extended curve.", "DD-r²SCAN": 0.05, "r²SCAN": 0.09}, {"member": "F_O–Ga_Hf", "note": "HSE06's, DD-r²SCAN's, HISS's and r²SCAN's rest on an extended curve."}, {"member": "Ga_Hf–Mg_Hf", "note": "0 is never the stable charge. DD-r²SCAN's rests on an extended curve."}, {"member": "Al_Hf–Ga_Hf", "note": "-1 is never the stable charge. Its own record has further notes. HSE06's, DD-r²SCAN's, HISS's and r²SCAN's rest on an extended curve.", "HSE06": 0.02, "DD-r²SCAN": 0.0, "HISS": 0.04, "r²SCAN": 0.01}, {"member": "Al_Zr–Ga_Hf", "note": "-1 is never the stable charge. Its own record has further notes. HSE06's, DD-r²SCAN's, HISS's and r²SCAN's rest on an extended curve.", "HSE06": 0.02, "DD-r²SCAN": 0.0, "HISS": 0.03, "r²SCAN": 0.0}, {"member": "Ga_Hf–Sc_Hf", "note": "-1 is never the stable charge. Its own record has further notes. Its 0 is a form that was reached from a neighbouring charge, 0.39 eV (7% of the gap) under the search's, and other members may have such a form uncounted. HSE06's, DD-r²SCAN's, HISS's and r²SCAN's rest on an extended curve.", "HSE06": 0.02, "DD-r²SCAN": 0.0, "HISS": 0.03, "r²SCAN": 0.0}, {"member": "Ga_Hf–Ti_Hf", "note": "Its own record has further notes."}, {"member": "Ga_Hf–Ga_Hf", "note": "-1 is never the stable charge. Its own record has further notes. HSE06's, DD-r²SCAN's, HISS's and r²SCAN's rest on an extended curve.", "HSE06": 0.03, "DD-r²SCAN": 0.0, "HISS": 0.04, "r²SCAN": 0.01}, {"member": "Ga_Hf–Sr_Hf", "note": "Its own record has further notes."}, {"member": "Ga_Hf–Y_Hf", "note": "-1 is never the stable charge. Its own record has further notes. Its 0 is a form that was reached from a neighbouring charge, 0.64 eV (11% of the gap) under the search's, and other members may have such a form uncounted. HSE06's, DD-r²SCAN's, HISS's and r²SCAN's rest on an extended curve.", "HSE06": 0.01, "DD-r²SCAN": 0.0, "HISS": 0.02, "r²SCAN": 0.0}, {"member": "Ga_Hf–La_Hf", "note": "-1 is never the stable charge. Its own record has further notes. HSE06's, DD-r²SCAN's and HISS's rest on an extended curve.", "HSE06": 0.01, "DD-r²SCAN": 0.0, "HISS": 0.02}, {"member": "Ga_Hf–La_Zr", "note": "-1 is never the stable charge. Its own record has further notes. HSE06's, DD-r²SCAN's, HISS's and r²SCAN's rest on an extended curve.", "HSE06": 0.02, "DD-r²SCAN": 0.0, "HISS": 0.03, "r²SCAN": 0.0}, {"member": "Ga_Hf–Ta_Hf", "note": "DD-r²SCAN's and r²SCAN's rest on an extended curve.", "HSE06": 0.01, "DD-r²SCAN": 0.01, "HISS": 0.0, "r²SCAN": 0.07}, {"member": "Ga_Hf–W_Hf", "r²SCAN": 0.09}]}, {"quantity": "the classical barrier to capturing a hole, in eV, where the level is in the gap and the curves give one under 2.5", "methods_and_checks": ["DFT, in supercells of 120 to 224 sites, with the screened hybrid HSE06, r²SCAN with 1/ε∞ of exact exchange (DD-r²SCAN), the middle-range hybrid HISS and plain r²SCAN. Each has its own band edges and its own curves, along the line between the two charges' minima. A small v is a vacancy. These missed their lab check: half of 16 in HSE06 were 0.12 to 2.3 eV where the measured activation energy is under 0.09, so a high one doesn't show that the real capture is slow."], "members": [{"member": "Ga_Hf", "note": "Its own record has further notes. HSE06's, DD-r²SCAN's and r²SCAN's rest on an extended curve.", "HSE06": 0.02, "DD-r²SCAN": 0.0, "HISS": 0.0}, {"member": "Ga_Hf–v_O", "note": "Its own record has further notes."}, {"member": "Ga_Hf–N_O", "note": "Its own record has further notes.", "HSE06": 0.01, "DD-r²SCAN": 0.0, "HISS": 0.01}, {"member": "F_O–Ga_Hf", "note": "HSE06's is over 2.5."}, {"member": "Ga_Hf–Mg_Hf", "note": "0 is never the stable charge. HSE06's, DD-r²SCAN's, HISS's and r²SCAN's rest on an extended curve.", "HSE06": 0.05, "DD-r²SCAN": 0.0, "HISS": 0.04}, {"member": "Al_Hf–Ga_Hf", "note": "-1 is never the stable charge. Its own record has further notes."}, {"member": "Al_Zr–Ga_Hf", "note": "-1 is never the stable charge. Its own record has further notes."}, {"member": "Ga_Hf–Sc_Hf", "note": "-1 is never the stable charge. Its own record has further notes. Its 0 is a form that was reached from a neighbouring charge, 0.39 eV (7% of the gap) under the search's, and other members may have such a form uncounted."}, {"member": "Ga_Hf–Ti_Hf", "note": "Its own record has further notes. HSE06's, DD-r²SCAN's and r²SCAN's rest on an extended curve.", "HSE06": 0.02, "DD-r²SCAN": 0.0, "HISS": 0.0}, {"member": "Ga_Hf–Ga_Hf", "note": "-1 is never the stable charge. Its own record has further notes."}, {"member": "Ga_Hf–Sr_Hf", "note": "Its own record has further notes. HSE06's, DD-r²SCAN's and r²SCAN's rest on an extended curve.", "HSE06": 0.04, "DD-r²SCAN": 0.0, "HISS": 0.0}, {"member": "Ga_Hf–Y_Hf", "note": "-1 is never the stable charge. Its own record has further notes. Its 0 is a form that was reached from a neighbouring charge, 0.64 eV (11% of the gap) under the search's, and other members may have such a form uncounted."}, {"member": "Ga_Hf–La_Hf", "note": "-1 is never the stable charge. Its own record has further notes.", "DD-r²SCAN": 0.07, "HISS": 0.07}, {"member": "Ga_Hf–La_Zr", "note": "-1 is never the stable charge. Its own record has further notes.", "DD-r²SCAN": 0.08, "HISS": 0.09}, {"member": "Ga_Hf–Ta_Hf", "note": "HSE06's is over 2.5."}, {"member": "Ga_Hf–W_Hf", "note": "HSE06's and r²SCAN's rest on an extended curve."}]}]}